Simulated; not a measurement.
{"material": "amorphous SiO₂/largely crystalline HfO₂ with an oxide layer of 50% Ca and 50% Dy", "family": "dipole layers between amorphous silica and largely crystalline hafnia", "design": {"dopant": "Ca", "codopant": "Dy", "share": 50}, "added_cations_1e14_per_cm2": {"Ca": 3.63, "Dy": 3.63}, "method": "Learned potentials made this structure. NEP89 quenched the two films, and PET-MAD relaxed them, and then, with every mass set to 25 u, melted the middle of the stack at 5000 K, held it at 3200 K for 4.5 ps, cooled it to 1400 K in 9 ps and then to 100 K, and relaxed it. r²SCAN in our DFT code at 500 eV (PAW, Γ point, dipole correction) then relaxed it for up to 12 steps, towards 0.12 eV/Å. Atoms tagged 0 stayed where the potentials put them, and those tagged 2 moved as one body. The undoped stacks' and crystalline oxides' values were calculated beforehand in our DFT code, with the same PAW files. A threshold shift is the vacuum step of a blank, which is the same stack with a layer of HfO₂, less this stack's. The learned potential is poor for open 4f shells, so it melted Y in place of Dy, and only the DFT relaxation tells the two apart. There Dy is trivalent, with its 4f electrons held in the core, so their levels are left out of the gap.", "check_against_measurements": "This method missed its check: for six elements, differences between mean shifts were 0.32 V off, where 0.25 was allowed and predicting no change gives 0.44. That supports a large change's direction, and not its size. The other quantities are unchecked. No measured shift was compared for Ca. Measured with Dy alone, in other stacks: about −0.25 V from a 1 nm cap, of which an unknown share reached the interface (Van Elshocht et al., Journal of Vacuum Science and Technology B 27, 209, 2009).", "limits": "There is no silicon channel, gate metal or fixed charge, and the layer was put at the interface by hand. The potentials have no explicit long-range electrostatics. PET-MAD's energies favour large dipoles more than r²SCAN's do, so it probably exaggerates differences between layers. The slab's free faces can set its gap. The melt's height is fixed by an assumed volume for each oxide, which the added thickness mostly repeats.", "note": "This is one small glass. Its step scatters from glass to glass by 0.6 to 1.2 V, depending on the layer, so only the mean of many is a prediction. A state's shares are as our DFT code divides it among the atoms, and another division would give other shares.", "caution": "Some of these results are doubtful; see the notes after them.", "zero_of_the_shifts": "The blank only adds HfO₂ to HfO₂, which should shift nothing, yet its vacuum step lies 0.26 ± 0.05 V from that of the stack with no layer, for an unknown cause. So the zero of these shifts is unsure by about that much, and those from the blank were mostly more negative than the measured ones.", "threshold_shift_of_all_cells_V": {"mean": -0.68, "standard_error": 0.082, "cells": 128, "mean_from_the_stack_with_no_layer": -0.415}, "r2SCAN": {"vacuum_step_hafnia_less_silica_eV": 0.485, "slab_gap_eV": 3.425, "highest_filled_state_shares": {"O": 0.94, "Si": 0.0, "Hf": 0.04, "Dy": 0.01, "Ca": 0.01}, "lowest_empty_state_shares": {"O": 0.7, "Si": 0.23, "Hf": 0.01, "Dy": 0.02, "Ca": 0.04}, "threshold_shift_V": -1.631, "largest_force_left_eV_per_angstrom": 0.096, "dopants": {"Ca": {"effective_coordination_number": 4.25, "oxygen_bond_angstrom": 2.293, "share_of_its_oxygens_on_Si": 0.35, "share_of_its_oxygens_on_Hf": 0.71}, "Dy": {"effective_coordination_number": 5.74, "oxygen_bond_angstrom": 2.271, "share_of_its_oxygens_on_Si": 0.27, "share_of_its_oxygens_on_Hf": 0.73}}, "Si_O_Si_bridges": 43, "oxygens_on_one_Si": 10, "O_O_bonds": 0}, "structure_from_the_learned_potentials": {"cell_angstrom": [10.5, 10.5, 29.0], "elements": "O O O O O O O O O Si O O Si Si O Si Si Si O O O O O O O Si O O O O O Si O O O O O O O O O O Si Si Si O Si O O O Si O O O Si Si O O Si Si Si O Si O Si Si O O Si O Si Si O Hf O O Hf Hf Hf O O Hf Hf O O O O Hf O O O O Hf Hf Hf Hf Hf O O O O Hf Hf O O O Hf O Hf O O O Hf Hf O O Hf O O Hf O Hf O O O Hf Hf O O O O O O Hf O O O O O O O O O O O Dy O Ca O O O Dy O Ca Ca O O Ca Dy Dy O O", "tags": "011011101101010001010010001001110010000111001101111111010001000001001111211122121221111211221111112221122222122211212222221212211111221222121111111111111111111111", "positions_angstrom": [[2.528, 2.356, 7.817], [3.642, 6.03, 12.394], [9.607, 0.363, 10.436], [9.384, 2.866, 5.544], [2.929, 1.72, 12.008], [1.025, 3.63, 12.406], [9.025, 10.18, 13.698], [5.701, 1.542, 8.202], [5.236, 1.916, 10.913], [2.385, 8.57, 9.62], [9.777, 0.232, 5.814], [2.418, 7.973, 11.116], [1.121, 2.605, 8.591], [9.592, 1.133, 13.358], [4.651, 5.591, 5.275], [5.046, 5.304, 8.429], [5.757, 1.38, 6.59], [10.299, 9.668, 9.631], [10.267, 6.33, 7.63], [8.578, 1.897, 12.24], [6.161, 8.542, 7.932], [0.676, 4.146, 8.435], [3.864, 8.532, 13.314], [8.3, 8.687, 6.263], [2.06, 7.514, 8.415], [2.782, 2.344, 6.199], [5.016, 1.12, 13.613], [6.246, 7.569, 5.489], [6.214, 5.723, 7.397], [10.242, 8.142, 10.23], [1.391, 9.865, 9.504], [9.241, 6.956, 10.626], [2.756, 3.814, 5.511], [6.211, 10.37, 6.115], [7.549, 2.086, 9.874], [10.495, 1.789, 7.75], [9.468, 9.701, 8.269], [2.093, 6.323, 6.106], [4.251, 1.66, 5.976], [3.8, 9.09, 8.994], [1.166, 2.231, 10.153], [5.516, 8.633, 10.669], [6.706, 8.83, 6.435], [8.045, 3.649, 6.131], [2.898, 7.47, 12.665], [4.565, 3.565, 12.899], [3.29, 5.213, 6.093], [7.782, 7.633, 10.382], [0.527, 1.054, 12.572], [4.877, 6.595, 9.383], [4.47, 2.041, 12.371], [5.581, 4.029, 9.39], [7.327, 10.247, 11.31], [9.345, 6.625, 12.21], [1.117, 7.121, 7.144], [8.229, 1.034, 10.913], [1.428, 1.684, 5.55], [7.371, 4.934, 5.303], [9.78, 4.975, 8.396], [1.402, 2.165, 11.774], [6.162, 5.963, 5.792], [6.855, 2.518, 6.154], [9.676, 9.382, 6.698], [8.59, 4.231, 7.571], [10.389, 1.69, 6.118], [5.138, 8.229, 9.155], [3.717, 4.89, 7.623], [0.492, 8.458, 6.453], [6.959, 8.691, 11.316], [9.312, 5.516, 9.865], [5.968, 2.391, 9.556], [8.076, 6.816, 13.299], [3.573, 9.175, 23.725], [10.494, 4.262, 18.455], [5.039, 8.568, 18.533], [3.727, 2.958, 19.456], [1.824, 2.774, 23.295], [1.824, 8.023, 23.293], [1.165, 6.521, 15.723], [7.076, 6.734, 23.662], [0.074, 2.911, 19.955], [3.573, 5.359, 22.195], [5.324, 8.022, 23.294], [0.179, 0.424, 20.031], [0.119, 5.532, 20.106], [9.265, 2.799, 17.755], [7.078, 5.626, 20.136], [0.077, 0.11, 22.194], [2.3, 8.505, 18.457], [5.454, 5.611, 17.929], [0.072, 3.925, 23.719], [5.322, 9.49, 21.906], [1.882, 1.895, 19.573], [5.388, 1.84, 19.681], [5.49, 6.776, 19.459], [9.078, 9.172, 15.463], [8.881, 1.647, 19.509], [8.932, 5.529, 18.012], [0.075, 6.735, 23.661], [3.575, 1.485, 23.668], [1.824, 4.239, 21.903], [4.258, 1.765, 15.464], [3.641, 9.984, 18.117], [8.826, 9.494, 21.902], [1.826, 1.512, 21.713], [8.827, 6.764, 21.707], [8.824, 2.772, 23.288], [0.075, 9.177, 23.719], [6.9, 9.721, 18.259], [7.071, 3.923, 23.714], [5.32, 1.51, 21.707], [7.075, 1.484, 23.658], [8.812, 6.721, 19.591], [1.666, 6.945, 19.532], [5.324, 6.762, 21.71], [3.949, 10.394, 16.096], [5.322, 2.773, 23.288], [8.823, 4.242, 21.9], [8.829, 1.514, 21.706], [0.073, 5.358, 22.193], [1.826, 6.761, 21.71], [7.074, 0.107, 22.192], [8.723, 0.053, 18.264], [3.574, 3.926, 23.721], [7.361, 7.982, 19.135], [7.073, 5.359, 22.193], [3.574, 0.108, 22.199], [7.22, 9.38, 16.23], [1.946, 0.694, 17.938], [5.048, 3.125, 16.61], [3.536, 6.008, 19.854], [3.57, 0.378, 20.019], [1.827, 9.487, 21.901], [8.825, 8.025, 23.29], [6.994, 0.304, 20.113], [3.574, 6.734, 23.665], [0.074, 1.484, 23.665], [5.321, 4.24, 21.899], [0.309, 4.9, 15.013], [7.074, 9.175, 23.718], [2.608, 2.614, 15.019], [2.982, 5.61, 15.713], [8.694, 7.27, 14.662], [10.384, 7.996, 19.512], [1.387, 5.876, 17.815], [9.607, 4.216, 13.424], [10.304, 0.033, 16.116], [0.643, 2.034, 16.174], [7.094, 2.797, 19.406], [6.986, 7.989, 12.793], [5.428, 0.664, 18.056], [0.31, 9.66, 18.121], [9.628, 2.321, 14.444], [5.332, 9.319, 14.572], [5.554, 5.247, 11.834], [0.004, 7.999, 16.434], [7.46, 5.324, 13.218], [7.154, 4.127, 17.614], [3.554, 4.551, 17.64], [2.675, 4.563, 13.813], [1.651, 3.254, 17.903], [1.686, 6.992, 13.712]]}, "structure_after_r2SCAN": {"cell_angstrom": [10.5, 10.5, 29.0], "elements": "O O O O O O O O O Si O O Si Si O Si Si Si O O O O O O O Si O O O O O Si O O O O O O O O O O Si Si Si O Si O O O Si O O O Si Si O O Si Si Si O Si O Si Si O O Si O Si Si O Hf O O Hf Hf Hf O O Hf Hf O O O O Hf O O O O Hf Hf Hf Hf Hf O O O O Hf Hf O O O Hf O Hf O O O Hf Hf O O Hf O O Hf O Hf O O O Hf Hf O O O O O O Hf O O O O O O O O O O O Dy O Ca O O O Dy O Ca Ca O O Ca Dy Dy O O", "tags": "011011101101010001010010001001110010000111001101111111010001000001001111211122121221111211221111112221122222122211212222221212211111221222121111111111111111111111", "positions_angstrom": [[2.528, 2.356, 7.817], [3.78, 6.422, 12.406], [9.692, 0.409, 10.422], [9.384, 2.866, 5.544], [3.064, 1.958, 12.01], [1.164, 3.88, 12.294], [9.043, 10.469, 13.493], [5.701, 1.542, 8.202], [5.364, 1.98, 10.903], [2.421, 8.677, 9.507], [9.777, 0.232, 5.814], [2.505, 8.205, 11.018], [1.121, 2.605, 8.591], [9.668, 1.423, 13.265], [4.651, 5.591, 5.275], [5.046, 5.304, 8.429], [5.757, 1.38, 6.59], [10.359, 9.728, 9.589], [10.267, 6.33, 7.63], [8.688, 2.108, 12.065], [6.161, 8.542, 7.932], [0.676, 4.146, 8.435], [3.986, 8.98, 13.127], [8.3, 8.687, 6.263], [2.06, 7.514, 8.415], [2.782, 2.344, 6.199], [5.251, 1.588, 13.622], [6.246, 7.569, 5.489], [6.214, 5.723, 7.397], [10.353, 8.192, 10.16], [1.427, 9.96, 9.321], [9.298, 7.056, 10.557], [2.756, 3.814, 5.511], [6.211, 10.37, 6.115], [7.64, 2.148, 9.728], [10.495, 1.789, 7.75], [9.468, 9.701, 8.269], [2.093, 6.323, 6.106], [4.251, 1.66, 5.976], [3.84, 9.134, 8.86], [1.234, 2.282, 10.15], [5.557, 8.661, 10.623], [6.706, 8.83, 6.435], [8.045, 3.649, 6.131], [3.019, 7.864, 12.585], [4.666, 3.926, 12.613], [3.29, 5.213, 6.093], [7.86, 7.768, 10.298], [0.647, 1.306, 12.584], [4.874, 6.612, 9.368], [4.606, 2.347, 12.324], [5.627, 4.045, 9.324], [7.344, 10.39, 11.173], [9.42, 6.794, 12.146], [1.117, 7.121, 7.144], [8.316, 1.149, 10.826], [1.428, 1.684, 5.55], [7.371, 4.934, 5.303], [9.78, 4.975, 8.396], [1.535, 2.377, 11.761], [6.162, 5.963, 5.792], [6.855, 2.518, 6.154], [9.676, 9.382, 6.698], [8.59, 4.231, 7.571], [10.389, 1.69, 6.118], [5.135, 8.243, 9.133], [3.717, 4.89, 7.623], [0.492, 8.458, 6.453], [7.017, 8.832, 11.22], [9.317, 5.577, 9.851], [6.037, 2.433, 9.521], [8.207, 7.073, 13.292], [3.805, 9.848, 23.399], [10.714, 4.851, 18.148], [5.276, 9.258, 18.39], [3.94, 3.609, 19.167], [2.056, 3.447, 22.968], [2.056, 8.696, 22.966], [1.288, 6.972, 15.502], [7.308, 7.407, 23.335], [0.275, 3.542, 19.66], [3.805, 6.032, 21.868], [5.556, 8.695, 22.967], [0.41, 1.064, 19.689], [0.336, 6.154, 19.782], [9.508, 3.372, 17.438], [7.316, 6.271, 19.795], [0.309, 0.782, 21.868], [2.508, 9.084, 18.164], [5.665, 6.343, 17.574], [0.304, 4.598, 23.392], [5.555, 10.162, 21.579], [2.092, 2.521, 19.264], [5.6, 2.495, 19.339], [5.733, 7.422, 19.16], [9.243, 9.598, 15.298], [9.093, 2.267, 19.178], [9.188, 6.146, 17.672], [0.307, 7.408, 23.335], [3.807, 2.158, 23.341], [2.056, 4.911, 21.577], [4.588, 2.204, 15.514], [3.822, 10.541, 17.875], [9.058, 10.166, 21.575], [2.058, 2.185, 21.387], [9.059, 7.437, 21.38], [9.056, 3.445, 22.961], [0.307, 9.85, 23.392], [7.092, 10.358, 17.958], [7.303, 4.596, 23.388], [5.553, 2.183, 21.381], [7.307, 2.156, 23.332], [9.05, 7.345, 19.26], [1.879, 7.543, 19.25], [5.556, 7.434, 21.383], [4.121, 10.759, 15.874], [5.554, 3.446, 22.962], [9.055, 4.915, 21.573], [9.062, 2.186, 21.379], [0.305, 6.031, 21.866], [2.058, 7.433, 21.383], [7.306, 0.78, 21.866], [8.938, 0.646, 17.94], [3.806, 4.599, 23.394], [7.623, 8.596, 18.72], [7.305, 6.032, 21.866], [3.806, 0.781, 21.872], [7.364, 9.899, 15.967], [2.163, 1.294, 17.621], [5.304, 3.786, 16.436], [3.777, 6.623, 19.537], [3.805, 1.042, 19.704], [2.059, 10.16, 21.575], [9.057, 8.698, 22.963], [7.177, 0.961, 19.754], [3.806, 7.406, 23.338], [0.306, 2.157, 23.338], [5.554, 4.913, 21.572], [0.53, 5.232, 14.835], [7.306, 9.848, 23.392], [2.953, 3.008, 14.916], [3.121, 6.102, 15.45], [8.904, 7.642, 14.563], [10.623, 8.621, 19.23], [1.626, 6.444, 17.551], [9.76, 4.536, 13.312], [10.489, 0.52, 15.751], [0.871, 2.54, 15.916], [7.312, 3.438, 19.07], [7.079, 8.16, 12.706], [5.577, 1.357, 17.618], [0.53, 10.257, 17.828], [9.654, 2.667, 14.287], [5.477, 9.76, 14.402], [5.694, 5.68, 11.862], [0.218, 8.511, 16.248], [7.593, 5.587, 13.309], [7.342, 4.817, 17.302], [3.783, 5.19, 17.417], [2.819, 4.873, 13.695], [1.872, 3.846, 17.606], [1.737, 7.496, 13.554]]}, "notes_on_the_results": {"known_limit": "Where our DFT code holds a lanthanide's 4f shell in the core, it uses pslibrary's PAW files with an added f projector. That projector was set by agreement with VASP, so a repeat in VASP isn't wholly independent. "}, "run_times": ["melt and quench of 2 cells with the learned potential PET-MAD, 64 runs (162 atoms): 2,986 to 5,353 s each on 4 vCPUs (AMD EPYC, Intel Xeon).", "r²SCAN relaxation in our DFT code, 128 runs (162 atoms): 137 to 1,012 s each on 16 vCPUs (AMD EPYC, Intel Xeon).", "HSE06 single point in our DFT code, 4 runs (162 atoms): 480 to 729 s each on 16 vCPUs (AMD EPYC)."]}